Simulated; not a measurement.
{"formula": "GeVO4", "space_group": "I4_1md", "property": "altermagnetism and spin splitting", "method": {"name": "r²SCAN+U (U = 1 eV on V)", "program": "dft", "known_error": "Its classing of a given order agreed with a second analysis for all 137 antiferromagnets in our tests, so it is as sure as the calculated order and structure."}, "notes": ["These values belong to the calculated collinear order, which may well not be the real one, and another order would have others.", "The remaining notes are on the crystal's structure and ground state.", "r²SCAN+U can choose the wrong magnetic order, or give one to a crystal that really has none.", "A U can give moments to a compound with one d electron that really has none, as it does the metal SrVO₃, and VO₂, whose ions really pair."], "values": {"is_altermagnet": false, "largest_spin_moment_within_a_sphere_μB": 0.82, "best_other_order_less_best_altermagnet_meV_per_magnetic_atom": -3.3}, "structure": {"cell": {"a": 6.237, "c": 5.897}, "sites": [["Ge", "4a", 0, 0, 0], ["V", "4a", 0, 0, 0.4977], ["O", "8b", 0, 0.1944, 0.2452], ["O", "8b", 0, 0.1993, 0.7611]], "relaxed_in": "r²SCAN+U (U = 1 eV on V)", "starting_structure": "a calculated one from the Alexandria database"}, "ground_state": {"method": "r²SCAN+U", "program": "dft", "energy_above_hull_meV_per_atom": 0, "magnetic_order": "antiferromagnetic"}, "notes_on_the_results": {"notes": ["In the calculated order, spins are opposed in 1/4 of the V–V pairs at 3.45 Å. The real crystal's pattern can be another.", "It isn't an altermagnet, since a translation takes one spin's atoms to the other's, which makes the two spins' bands the same at every k-point. Of the orders that were searched, the best altermagnet lies 3.3 meV per V higher. That compares the best order of each sort on the structure and k-points of the search's rougher runs, and so leaves out what each gains by relaxing."]}}